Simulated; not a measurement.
{"material": "amorphous Zn₅₁In₄₀Sn₉ oxide", "family": "amorphous oxide semiconductors", "design": {"base": "Zn", "second": "In", "second_percent": 40, "third": "Sn", "third_percent": 9, "fourth": null, "fourth_percent": 0}, "nominal_atomic_percent": {"In": 17.47, "O": 56.33, "Sn": 3.93, "Zn": 22.27}, "method": "One cell of this glass, which learned potentials quenched from the melt and DFT then relaxed. One cell's values scatter about the glass's. Springs kept the hot anions from pairing. So fast a quench leaves more disorder than a real glass has, and the composition may really crystallise or unmix. VASP then calculated the cells in r²SCAN+rVV10 at one k-point, without spin. A cell counts as relaxed if no force is over 0.15 eV/Å. A learned potential proposes how the ions follow a strain or a field, and directions in which it slides are pinned. That can leave one cell's modulus a fifth too high. The moduli are Voigt's averages, an upper bound. Neighbours are counted within 1.32 times the cation's usual distance to its three nearest anions, and their means are over the cations. The mean bond length averages each kind of bond's median. The formation energy is from the elements' crystals and molecules, whose runs had their own cutoff and k-meshes, with no correction. The electrons' responses are plain r²SCAN's. ε∞ is from our DFT code, by perturbation theory on a 3×3×3 mesh, with the cells as VASP had relaxed them. The ions' part of κ is VASP's, with Born charges from a finite field at one k-point. The spectrum is VASP's, of independent electrons on a 3×3×3 mesh, with the empty bands raised by HSE06's shift. Tauc's line is fitted where α is 30,000 to 200,000 per cm, and no gap is given where it ends well below the cells' lowest transitions. The index is at 633 nm, from our DFT code's ε∞, with that spectrum's dispersion.", "check_against_measurements": {"summary": "Against measurements on dense films and bulk glasses of oxides and oxynitrides, this method's mean error, and its root-mean-square error in a change, were: density 1% low and 5% (45 cases); Young's modulus 18% low and 21% (29 cases); index 1% high and 3% (34 cases); dielectric constant κ 3% low and 37% (76 cases); Tauc gap 13% low and 23% (31 cases, and 1 with no value). Over amorphous materials of all sorts, they were 1% high and 2% for 50 bond lengths, and 1% high and 13% for 53 coordination numbers. No formation energy or thermal conductivity was compared. Those cases had ε∞ from VASP's finite field at one k-point, so the index and κ with our DFT code's ε∞ haven't been compared with measurements.", "properties": {"density": {"bar": "met", "least_change_taken_as_resolved": "12%"}, "Young's modulus": {"bar": "missed, with an error in a change of 21% (23% among films), against a bar of 11% and 64% for predicting no change", "least_change_taken_as_resolved": "26%"}, "refractive index": {"bar": "missed, with an error in a change of 4.1% among films, against a bar of 3.5% and 19% for predicting no change", "least_change_taken_as_resolved": "7%"}, "dielectric constant κ": {"bar": "missed, with an error in a change of 37% (45% among films), against a bar of 15% and 90% for predicting no change", "least_change_taken_as_resolved": "57%"}, "mean bond length": {"bar": "missed, with an error in a change of 2.7% among films, against a bar of 2% and 22% for predicting no change", "least_change_taken_as_resolved": "4%"}, "mean coordination number": {"bar": "missed, with an error in a change of 13% (15% among films), against a bar of 10% and 69% for predicting no change", "least_change_taken_as_resolved": "17%"}}}, "atoms_in_the_cell": {"In": 18, "O": 58, "Sn": 4, "Zn": 23}, "density_g_per_cm3": 6.485, "youngs_modulus_gpa": 106.448, "mean_coordination": 5.0, "mean_bond_length_angstrom": 2.076, "formation_energy_ev_per_atom": -1.693, "static_dielectric_constant": 15.729, "refractive_index": 2.19, "bulk_modulus_gpa": 98.696, "shear_modulus_gpa": 40.314, "electronic_dielectric_constant": 4.492, "hse06_gap_between_levels_at_gamma_ev": 2.221, "failures": [], "structure_from_the_learned_potential": {"cubic_cell_side_angstrom": 10.86, "positions_angstrom": {"In": [[5.456, 10.621, 2.048], [0.393, 3.314, 1.277], [2.25, 2.316, 6.183], [6.183, 4.541, 1.755], [9.135, 6.14, 1.498], [10.451, 10.77, 6.24], [4.371, 5.713, 8.784], [0.535, 0.285, 0.325], [9.716, 7.632, 5.318], [2.789, 8.826, 0.223], [2.062, 8.221, 5.678], [5.911, 7.585, 0.021], [3.62, 1.792, 10.812], [4.037, 5.343, 5.34], [7.055, 5.021, 6.495], [8.462, 3.568, 3.803], [5.441, 2.238, 4.252], [7.654, 8.216, 8.177]], "O": [[1.738, 1.592, 4.328], [9.565, 9.054, 7.127], [7.927, 4.692, 0.517], [10.457, 7.107, 2.979], [5.473, 8.761, 3.572], [0.954, 8.221, 10.542], [0.6, 6.592, 5.765], [2.3, 4.346, 5.973], [3.324, 6.755, 7.095], [0.14, 6.634, 8.552], [5.17, 4.568, 10.617], [7.523, 10.614, 2.091], [4.019, 10.332, 8.217], [5.921, 6.218, 5.204], [8.163, 4.165, 8.116], [10.797, 10.597, 9.283], [0.3, 4.085, 7.816], [1.648, 9.013, 7.67], [2.514, 10.852, 10.508], [6.161, 1.158, 7.87], [5.445, 6.51, 1.929], [8.03, 8.443, 4.418], [6.088, 8.992, 6.981], [4.335, 3.944, 3.693], [5.468, 1.05, 0.31], [7.782, 7.798, 1.25], [4.648, 8.954, 1.123], [4.181, 1.03, 3.003], [0.178, 2.32, 10.254], [2.355, 9.214, 2.536], [3.489, 9.818, 5.385], [8.434, 6.632, 6.827], [6.778, 9.372, 9.998], [4.018, 7.584, 9.794], [0.059, 5.339, 0.76], [9.79, 4.054, 5.287], [5.115, 4.438, 7.303], [4.264, 1.759, 6.055], [1.094, 1.358, 1.939], [1.065, 1.036, 7.175], [6.487, 6.565, 9.082], [1.178, 4.269, 3.11], [6.781, 2.701, 2.584], [7.851, 5.464, 3.093], [9.103, 8.3, 9.774], [3.147, 2.305, 8.807], [6.45, 0.4, 5.102], [9.389, 0.696, 4.599], [10.148, 9.901, 1.475], [9.522, 2.566, 2.308], [0.38, 9.286, 4.805], [2.984, 6.874, 4.247], [2.433, 5.094, 9.538], [9.162, 1.351, 7.341], [8.33, 0.725, 10.552], [7.064, 3.173, 5.398], [2.717, 3.292, 1.042], [2.736, 6.668, 1.402]], "Sn": [[10.837, 8.644, 8.772], [8.448, 9.574, 0.424], [4.99, 10.692, 6.511], [3.932, 7.749, 2.742]], "Zn": [[2.742, 10.794, 3.812], [7.989, 1.673, 1.384], [9.62, 1.356, 9.205], [0.355, 8.912, 2.803], [0.64, 4.827, 4.876], [7.978, 10.352, 4.022], [9.615, 5.467, 8.049], [10.766, 1.281, 3.431], [3.39, 5.031, 0.533], [6.179, 8.124, 5.316], [7.016, 7.321, 3.086], [2.701, 2.92, 3.058], [1.197, 6.105, 2.465], [2.17, 0.092, 8.451], [4.831, 2.605, 7.833], [1.475, 3.324, 9.136], [1.05, 6.285, 10.277], [7.495, 1.526, 6.439], [3.65, 8.464, 8.085], [1.534, 5.689, 7.403], [6.375, 0.378, 9.611], [7.186, 4.772, 9.671], [9.826, 3.077, 6.917]]}}, "structure_relaxed_by_dft": {"cubic_cell_side_angstrom": 10.839, "positions_angstrom": {"In": [[5.441, 10.619, 2.047], [0.404, 3.314, 1.288], [2.236, 2.325, 6.214], [6.155, 4.514, 1.76], [9.116, 6.125, 1.5], [10.424, 10.746, 6.226], [4.374, 5.7, 8.76], [0.547, 0.288, 0.341], [9.698, 7.606, 5.299], [2.798, 8.831, 0.208], [2.06, 8.203, 5.664], [5.909, 7.572, 0.02], [3.636, 1.824, 10.764], [4.035, 5.344, 5.306], [7.054, 5.014, 6.46], [8.448, 3.54, 3.796], [5.427, 2.235, 4.244], [7.643, 8.192, 8.164]], "O": [[1.714, 1.596, 4.358], [9.531, 9.033, 7.122], [7.891, 4.698, 0.519], [10.423, 7.091, 2.99], [5.467, 8.74, 3.564], [0.961, 8.219, 10.525], [0.604, 6.578, 5.758], [2.318, 4.348, 5.969], [3.342, 6.75, 7.061], [0.146, 6.614, 8.547], [5.144, 4.504, 10.581], [7.505, 10.587, 2.081], [3.995, 10.328, 8.211], [5.919, 6.217, 5.162], [8.156, 4.128, 8.083], [10.795, 10.571, 9.274], [0.303, 4.061, 7.783], [1.639, 8.986, 7.648], [2.525, 0.02, 10.499], [6.145, 1.154, 7.844], [5.415, 6.481, 1.902], [8.01, 8.423, 4.424], [6.06, 8.976, 6.991], [4.349, 3.953, 3.65], [5.47, 1.064, 0.306], [7.763, 7.779, 1.262], [4.647, 8.95, 1.117], [4.147, 1.05, 2.992], [0.175, 2.32, 10.246], [2.347, 9.204, 2.531], [3.482, 9.793, 5.369], [8.421, 6.61, 6.812], [6.769, 9.349, 9.971], [4.014, 7.565, 9.768], [0.062, 5.331, 0.768], [9.753, 4.051, 5.29], [5.121, 4.442, 7.268], [4.245, 1.76, 6.032], [1.112, 1.353, 1.957], [1.038, 1.039, 7.175], [6.478, 6.537, 9.06], [1.186, 4.261, 3.115], [6.769, 2.676, 2.58], [7.836, 5.438, 3.094], [9.091, 8.265, 9.772], [3.136, 2.312, 8.755], [6.42, 0.392, 5.078], [9.345, 0.715, 4.598], [10.13, 9.887, 1.479], [9.512, 2.562, 2.296], [0.373, 9.274, 4.801], [2.955, 6.854, 4.214], [2.435, 5.092, 9.498], [9.134, 1.318, 7.333], [8.323, 0.713, 10.529], [7.044, 3.162, 5.386], [2.698, 3.297, 1.026], [2.72, 6.673, 1.383]], "Sn": [[10.814, 8.621, 8.76], [8.432, 9.549, 0.431], [4.968, 10.679, 6.505], [3.926, 7.74, 2.727]], "Zn": [[2.703, 10.783, 3.804], [7.983, 1.664, 1.375], [9.616, 1.352, 9.187], [0.346, 8.902, 2.8], [0.643, 4.798, 4.885], [7.957, 10.324, 4.007], [9.61, 5.443, 8.019], [10.745, 1.287, 3.442], [3.378, 5.038, 0.537], [6.16, 8.13, 5.316], [6.989, 7.28, 3.101], [2.706, 2.883, 3.044], [1.209, 6.106, 2.494], [2.139, 0.09, 8.45], [4.838, 2.616, 7.802], [1.463, 3.33, 9.133], [1.064, 6.281, 10.275], [7.486, 1.507, 6.411], [3.657, 8.454, 8.061], [1.542, 5.683, 7.393], [6.385, 0.386, 9.586], [7.171, 4.727, 9.638], [9.781, 3.055, 6.917]]}}, "run_times": ["r²SCAN response to a field in our DFT code, 4 runs (101 to 103 atoms): 29 to 38 s each on one H100."]}